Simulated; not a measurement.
{"formula": "Cs2KNp3O12", "space_group": "R-3m", "property": "refractive index and optical absorption", "method": {"name": "r²SCAN with spin–orbit coupling, by independent particles, with the shift that would give HSE06's gap without the coupling, and without excitons, local fields or phonons", "program": "dft", "known_error": "In our tests it missed 15 measured gaps of compounds of Tl, Pb or Bi by 0.4 eV on average, mostly too low, and eight refractive indices were 4% too high."}, "notes": ["Each transition is smeared by 0.1 eV, which limits how well an onset is placed.", "The remaining notes are on the crystal's structure and ground state.", "Where empty 5f levels set the gap, that in r²SCAN can be far narrower than a hybrid functional's, and we haven't tested it against measurement.", "With spin–orbit coupling a gap in r²SCAN is usually too narrow, so it needn't be nearer the real one than the gap without."], "caution": "Some of these results are doubtful; see the notes after them.", "structure": {"cell": {"a": 8.043, "c": 18.172}, "sites": [["Cs", "6c", 0, 0, 0.393], ["K", "3a", 0, 0, 0], ["Np", "9d", 0.5, 0, 0.5], ["O", "18h", 0.1268, 0.8732, 0.1518], ["O", "18h", 0.147, 0.853, 0.7346]], "relaxed_in": "r²SCAN", "starting_structure": "a calculated one from the Alexandria database"}, "values": {"refractive_index_at_long_wavelengths": 2.05, "electronic_permittivity": 4.22, "refractive_index_at_589_nm": 2.2, "refractive_index_at_589_nm_by_polarisation": {"across c": 2.28, "along c": 2.01}, "birefringence_at_long_wavelengths": 0.141, "birefringence_at_589_nm": 0.276, "abbe_number": null, "onset_of_direct_absorption_at_1_per_μm_eV": 2.58, "onset_above_band_gap_eV": 0.24, "onset_of_direct_absorption_at_10_per_μm_eV": 3.08, "direct_absorption_at_589_nm_per_μm": 0, "efficiency_of_an_ideal_solar_cell_0.5_μm_thick_by_direct_absorption_percent": 10.4}, "ground_state": {"method": "r²SCAN", "program": "dft", "energy_above_hull_meV_per_atom": 27, "magnetic_order": "none"}, "notes_on_the_results": {"notes": ["Every transition is moved up by 1.56 eV, which without the coupling would make the least direct gap 2.75 eV, as in HSE06. The coupling narrows r²SCAN's least direct gap by 0.41 eV, to 0.78 eV, which the shift makes 2.34 eV. It narrows r²SCAN's band gap by 0.41 eV, and the same change turns the 2.75 eV in HSE06 into 2.34 eV.", "Some polarisation reaches 1 per μm at 2.56 eV, and at 3.06 eV all of them do, a spread of 0.49 eV. By axis, it is first reached at 2.56 eV across c and 3.06 eV along c.", "Up to 9 eV, the mean ε₂, smoothed by 0.1 eV, has 5 peaks, of which the lowest in energy and the most prominent are 2.6 at 3.7 eV, 3.6 at 4.5 eV, 3.1 at 7.2 eV and 3.4 at 8.9 eV.", "The mean index rises by 0.2068 from 656 to 486 nm, for an Abbe number of 5.8, which doesn't count, since the crystal absorbs at or near those wavelengths.", "Sunlight (AM1.5G) offers 8.3 mA/cm² above the band gap of 2.34 eV, of which a film 500 nm thick on a mirror, with no reflection at its front, absorbs 5.6. With only the radiative loss of a perfect absorber with that gap, a film's efficiency would be 10.4%. That is as uncertain as the absorption near the edge.", "Without the coupling, by the same functional and shift, absorption would reach 1 per μm at 3.14 eV, which is 0.39 eV above its band gap of 2.75 eV; the spread between polarisations would be 0.56 eV; the index at 589 nm would be 2.17; the Abbe number would be 10.0; a film's efficiency would be 3.6%.", "With an empty 5f shell, the real absorption can begin far under HSE06's gap. UO₃'s begins about 1 eV under it (Wei et al., Chem. Sci. 16, 6744, 2025), and uranyl salts absorb from 2.5 eV (Skrodzki et al., Sci. Rep. 8, 11629, 2018), though our HSE06 gives UO₂F₂ a gap of 5.0 eV. The shift exceeds the unshifted direct gap with the coupling, so the strength of the absorption near the edge is uncertain. r²SCAN misplaces the f levels of Np, so the transitions from or to them are unreliable."]}, "run_times": {"this_property": ["HSE06 single point with band energies (18 atoms, 50 k-points, bands at 2 k-points): 2.0 min on 16 vCPUs (Intel Xeon).", "r²SCAN+SOC single point with band energies (18 atoms, 3×3×3 k-mesh, with a search for the band edges over many further k-points): 2.5 min on 16 vCPUs (Intel Xeon).", "r²SCAN+SOC single point with independent-particle optics (18 atoms, 108 k-points, 2,916-point k-mesh for the optics, 206 empty bands): 69 min on 32 vCPUs (Intel Xeon).", "r²SCAN single point with independent-particle optics (18 atoms, 108 k-points, 2,916-point k-mesh for the optics, 103 empty bands): 2.2 min on 16 vCPUs (AMD EPYC).", "r²SCAN single point with independent-particle optics (18 atoms, 4×4×4 k-mesh, 103 empty bands, k·p interpolation between the k-points): 7.3 min on 4 vCPUs (Intel Xeon).", "Together these used 39 vCPU-hours."]}}